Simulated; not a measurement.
{"formula": "Sr3Cu2Sb4", "space_group": "C2/m", "property": "electric field gradients and quadrupole couplings", "method": {"name": "r²SCAN+rVV10", "program": "dft", "known_error": "These runs use's own PAW data, which differ from the ground state's."}, "notes": ["The gradients are for atoms at rest. Vzz is the tensor's principal value of largest size. A coupling is the size of eQVzz/h, for the isotope's tabulated quadrupole moment Q (Stone, IAEA, INDC(NDS)-0833, 2021). A site's number counts its element's sites in the structure's order.", "Spin–orbit coupling is left out, which can move the gradients at and beside Sb. In our tests it moved some heavy elements' by next to nothing, and Bi's in Bi₂Se₃ by over half."], "caution": "Some of these results are doubtful; see the notes after them.", "values": {"sites": {"Sr1": {"Vzz_1e21_V_per_m2": -4.31, "asymmetry": 0.62, "isotope": "87Sr", "quadrupole_coupling_size_MHz": 31.8, "highest_NQR_line_MHz": 5.14}, "Sr2": {"Vzz_1e21_V_per_m2": 1.66, "asymmetry": 0.55, "isotope": "87Sr", "quadrupole_coupling_size_MHz": 12.3, "highest_NQR_line_MHz": 1.99}, "Cu": {"Vzz_1e21_V_per_m2": -4.31, "asymmetry": 0.68, "Vzz_axis": "along b", "isotope": "63Cu", "quadrupole_coupling_size_MHz": 22.9, "highest_NQR_line_MHz": 12.3}, "Sb1": {"Vzz_1e21_V_per_m2": -14.1, "asymmetry": 0.91, "isotope": "121Sb", "quadrupole_coupling_size_MHz": 186, "highest_NQR_line_MHz": 49.9}, "Sb2": {"Vzz_1e21_V_per_m2": -38.1, "asymmetry": 0.53, "isotope": "121Sb", "quadrupole_coupling_size_MHz": 501, "highest_NQR_line_MHz": 143}}}, "structure": {"cell": {"a": 12.377, "b": 4.563, "c": 9.35, "beta": 104.44}, "sites": [["Sr", "2a", 0, 0, 0], ["Sr", "4i", 0.3534, 0, 0.3365], ["Cu", "4i", 0.3763, 0, 0.7144], ["Sb", "4i", 0.0794, 0, 0.3699], ["Sb", "4i", 0.2876, 0, 0.9288]], "relaxed_in": "r²SCAN+rVV10", "starting_structure": "a calculated one from the Alexandria database"}, "ground_state": {"method": "r²SCAN+rVV10", "program": "dft", "energy_above_hull_meV_per_atom": 85, "magnetic_order": "none"}, "notes_on_the_results": {"notes": ["By Löwdin's projections in the DFT code, Cu's d orbitals hold 9.78 electrons, and dxy + dx²−y² − (dxz + dyz)/2 − dz² is +0.05, with z along the axis of Vzz. These counts move charge from anions to cations, so they compare only between sites with like neighbours, and to about 0.03 electron. A positive imbalance makes Vzz more positive, but uneven p orbitals, which aren't counted, often outweigh it.", "At Sr1, Sr2, Sb1 and Sb2, a coarser mesh of k-points may change the gradient by up to a quarter, or by 0.04 × 10²¹ V/m² where it is small.", "Where the asymmetry is near 1, Vzz's sign and axis say little.", "The remaining notes are on the crystal's structure and ground state.", "The ground state's bands, in r²SCAN+rVV10, touch or overlap only slightly, and that functional can close a real gap."]}, "run_times": {"this_property": ["r²SCAN+rVV10 single point with electric field gradients (9 atoms, 1,600 k-points): 2.5 min on 16 vCPUs (Intel Xeon).", "r²SCAN+rVV10 single point with electric field gradients on a coarser k-mesh as a check (9 atoms, 768 k-points): 66 s on 4 vCPUs (Intel Xeon).", "r²SCAN+rVV10 single point (9 atoms, 432 k-points): 28 s on 16 vCPUs (Intel Xeon).", "Together these used 51 vCPU-minutes."]}}